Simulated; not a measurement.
{"formula": "ThMo2Si2C", "space_group": "P4/mmm", "property": "optical response and colour of a metal", "method": {"name": "r²SCAN", "program": "dft", "known_error": "In our tests on 21 metals, its reflectance near 633 nm missed the measured one by 4 percentage points in the median, but by 19 to 28 in copper, TiN and AuAl₂, and in an earlier test by 38 in VN."}, "notes": ["The spectrum is that of independent particles, without local fields or spin–orbit coupling. The free electrons' damping isn't calculated, but taken as 0.1 eV. The transitions between bands are smeared by 0.1 eV, and their lifetimes, which would smooth peaks and dips, are left out.", "A reflectance is a flat surface's at normal incidence, and the colour is that of its mirror reflection in daylight. They and ε are means over polarisations. The film is free-standing and has that mean ε, and the sunlight is AM1.5G. The sphere is far smaller than the wavelength, and a value for a range is a mean over photon energy. The dip is the lowest clear local minimum from 390 to 750 nm, and its place is only rough.", "The lowest plasmon is taken as the first energy at which ε₁ rises through zero with an ε₂ under 2, or under 5 if that zero is sharp. The strongest peak of energy loss can lie far higher. Over 8 eV ε₁ often grazes zero, so the plasmon can be many eV wide, and another zero could have counted. Its energy hasn't been tested against measurement."], "structure": {"cell": {"a": 4.233, "c": 5.36}, "sites": [["Th", "1a", 0, 0, 0], ["Mo", "2e", 0, 0.5, 0.5], ["Si", "2h", 0.5, 0.5, 0.2212], ["C", "1b", 0, 0, 0.5]], "relaxed_in": "r²SCAN", "starting_structure": "a calculated one, made by putting other elements into a structure from the Materials Project or the Crystallography Open Database and relaxing it with the learned potential PET-OMat"}, "values": {"unscreened_plasma_energy_of_free_electrons_eV": 3.9, "least_unscreened_plasma_energy_over_polarisations_eV": 3.81, "polarisation_of_plasmon_and_onset": "none, as they are those of the mean ε", "lowest_plasmon_eV": 17.51, "interband_onset_eV": null, "reflectance_percent": {"450 nm": 48, "550 nm": 50, "633 nm": 57, "650 nm": 57}, "permittivity_at_633_nm": {"ε1": -0.76, "ε2": 23}, "dip_in_reflectance": {"wavelength_nm": 510, "reflectance_percent": 44}, "interband_ε2": {"0.5 eV": 55, "0.75 eV": 38, "1 eV": 30, "1.25 eV": 23, "1.5 eV": 30, "2 eV": 22, "3 eV": 15, "5 eV": 11}, "plasmonic_quality_−ε1/ε2_at_633_nm": 0.03, "colour_CIELAB": {"L*": 76, "a*": 7, "b*": 4, "C*": 8}, "sunlight_absorbed_by_an_opaque_piece_percent": 44, "daylight_through_a_10_nm_film_percent": 26, "width_of_hyperbolic_range_eV": 0.0, "absorption_of_a_small_sphere_in_water_um2_per_um3": {"400 to 700 nm": 13, "700 to 1350 nm": 4.5}, "mean_interband_ε2_from_800_to_2500_nm": 33}, "ground_state": {"method": "r²SCAN", "program": "dft", "energy_above_hull_meV_per_atom": 0, "magnetic_order": "none"}, "notes_on_the_results": {"notes": ["The free electrons' plasma energy is 3.90 eV (3.9 across c and 3.8 along c). The mean ε₁ first rises through zero at 0.98 eV, but with an ε₂ of 32 that is too damped to count as a plasmon. The lowest zero that is sharp, or has little loss, is the plasmon at 17.51 eV.", "Up to 8 eV, the mean ε₂ of the transitions between bands has local peaks of 30 at 1.6 eV and 18 at 3.3 eV. It is already over 1 at 0.3 eV, the lowest energy that is looked at, so no onset is given. A clear window, in which it stays under 1 just above the plasmon, is looked for only where the plasmon lies under 5 eV.", "At 633 nm, depending on the polarisation, it reflects 55% across c and 60% along c, a contrast of 5 points.", "Between 0.5 and 5 eV, a small sphere of it in water absorbs with its most prominent peak at 2.32 eV, where its cross-section for each volume is 16 μm² per μm³ and ε is −1.8 + 14i for the polarisation that absorbs most. By 5 eV that cross-section has risen further, to 44. The sphere's plasmon needs ε₁ near −3.5 and a small ε₂.", "From 4.89 eV to 5.81 eV, ε₁ is negative for one polarisation and positive for another, and that is the widest of several such stretches. But to count as hyperbolic it has to be larger in size than ε₂ in both, and no such range is 0.05 eV wide. Within that stretch it comes nearest at 5.32 eV, where ε is 1.1 + 10i across c and −1.8 + 8.3i along c."]}, "run_times": {"this_property": ["r²SCAN single point with independent-particle optics (6 atoms, 600 k-points, 150-point k-mesh for the optics, 80 bands, k·p interpolation between the k-points): 49 s on 4 vCPUs (Intel Xeon)."]}}